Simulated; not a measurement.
{"formula": "KO2", "space_group": "Immm", "property": "band gap and magnetic moments under pressure", "method": {"name": "r²SCAN, from cells of slightly less and more volume with the shape and atoms relaxed, at 0 K", "program": "dft", "known_error": "In our tests of r²SCAN on nine mostly stiff crystals without moments, the gap's dE/d ln V was on average 1.0 eV from the measured one and its dE/dP 7 meV per GPa, though a soft crystal's error per GPa can be many times that, and those tests say nothing of a magnet's slopes."}, "notes": ["The remaining notes are on the crystal's structure and ground state.", "Where the moments lie on non-metals, the gap in r²SCAN can be far narrower than a hybrid functional's.", "r²SCAN can choose the wrong magnetic order, or give one to a crystal that really has none."], "caution": "The crystal's structure or ground state is in some doubt; see the notes after the results.", "values": {"gap_slope_with_pressure_meV_per_GPa": null, "gap_slope_with_log_volume_eV": null, "least_direct_gap_slope_with_log_volume_eV": null, "log_moment_slope_with_log_volume": 0.05, "hydrostatic_bulk_modulus_GPa": 26.9}, "structure": {"cell": {"a": 3.688, "b": 4.07, "c": 6.714}, "sites": [["K", "2a", 0, 0, 0], ["O", "4i", 0, 0, 0.4007]], "relaxed_in": "r²SCAN", "starting_structure": "a measured one from the Crystallography Open Database"}, "ground_state": {"method": "r²SCAN", "program": "dft", "energy_above_hull_meV_per_atom": 0, "band_gap_eV": 0.05, "magnetic_order": "ferromagnetic", "kind_of_order_is_decided_in_this_method": false}, "notes_on_the_results": {"notes": ["With 1% less and more volume (steps of 0.01 in ln V), and the shape and atoms relaxed, in the same magnetic order, the pressure changes by +0.28 and −0.26 GPa, which is a bulk modulus of 26.9 GPa. Each 1% of volume changes a by 0.48%, b by 0.21% and c by 0.31%.", "The r²SCAN gap falls under 0.05 eV, which counts as none, when squeezed, so no slope is given. From the squeezed cell to the stretched one, the conduction bands begin 0.036, 0.054 and 0.071 eV above the top of the valence bands.", "The integral of the spin density's size, which is 0.36 μB per atom, changes by −0.05% when squeezed and by +0.05% when stretched, so d ln m/d ln V is 0.05. The net moment doesn't change.", "The remaining notes are on the crystal's structure and ground state.", "Its volume ends 8% smaller than in the measured structure from which it began, which is beyond the usual error.", "The crystal's relaxation began in space group I4/mmm with 3 atoms in the primitive cell, and didn't keep that symmetry.", "The magnetic order is undecided, since the lowest states are too close to rank with confidence."]}, "run_times": {"this_property": ["r²SCAN relaxation in a fixed cell, 7 runs (6 atoms, 1,008 k-points, spin-polarised): from 14 s (1 step) to 24 s (3 steps) on 16 vCPUs (AMD EPYC), summing to 2.1 min.", "r²SCAN single point, 3 runs (3 atoms, spin-polarised): from 17 s (4,320 k-points) to 23 s (4,374 k-points) on 16 vCPUs (AMD EPYC), summing to 58 s.", "r²SCAN single point with band energies, 3 runs (3 atoms, spin-polarised): from 19 s to 22 s (both of those: 4,374 k-points, bands at 1,086 k-points) on 16 vCPUs (AMD EPYC), summing to 63 s.", "Together these used 66 vCPU-minutes."]}}